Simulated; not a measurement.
{"formula": "BaMg4In8", "space_group": "I4/mmm", "property": "optical response and colour of a metal", "method": {"name": "r²SCAN", "program": "dft", "known_error": "In our tests on 21 metals, its reflectance near 633 nm missed the measured one by 4 percentage points in the median, but by 19 to 28 in copper, TiN and AuAl₂, and in an earlier test by 38 in VN."}, "notes": ["The spectrum is that of independent particles, without local fields or spin–orbit coupling. The free electrons' damping isn't calculated, but taken as 0.1 eV. The transitions between bands are smeared by 0.1 eV, and their lifetimes, which would smooth peaks and dips, are left out.", "A reflectance is a flat surface's at normal incidence, and the colour is that of its mirror reflection in daylight. They and ε are means over polarisations. The film is free-standing and has that mean ε, and the sunlight is AM1.5G. The sphere is far smaller than the wavelength, and a value for a range is a mean over photon energy. The dip is the lowest clear local minimum from 390 to 750 nm, and its place is only rough.", "The lowest plasmon is taken as the first energy at which ε₁ rises through zero with an ε₂ under 2, or under 5 if that zero is sharp. The strongest peak of energy loss can lie far higher. Over 8 eV ε₁ often grazes zero, so the plasmon can be many eV wide, and another zero could have counted. Its energy hasn't been tested against measurement."], "structure": {"cell": {"a": 10.334, "c": 6.255}, "sites": [["Ba", "2a", 0, 0, 0], ["Mg", "8f", 0.25, 0.25, 0.25], ["In", "8i", 0.3489, 0, 0], ["In", "8j", 0.2771, 0.5, 0]], "relaxed_in": "r²SCAN", "starting_structure": "a calculated one from the Alexandria database"}, "values": {"unscreened_plasma_energy_of_free_electrons_eV": 5.87, "least_unscreened_plasma_energy_over_polarisations_eV": 5.81, "polarisation_of_plasmon_and_onset": "none, as they are those of the mean ε", "lowest_plasmon_eV": 10.93, "interband_onset_eV": null, "reflectance_percent": {"450 nm": 78, "550 nm": 75, "633 nm": 73, "650 nm": 73}, "permittivity_at_633_nm": {"ε1": -19, "ε2": 26}, "dip_in_reflectance": {"wavelength_nm": 650, "reflectance_percent": 73}, "interband_ε2": {"0.5 eV": 124, "0.75 eV": 79, "1 eV": 50, "1.25 eV": 37, "1.5 eV": 29, "2 eV": 26, "3 eV": 9.0, "5 eV": 1.8}, "plasmonic_quality_−ε1/ε2_at_633_nm": 0.72, "colour_CIELAB": {"L*": 89, "a*": 0, "b*": -2, "C*": 2}, "sunlight_absorbed_by_an_opaque_piece_percent": 22, "daylight_through_a_10_nm_film_percent": 15, "width_of_hyperbolic_range_eV": 0.0, "absorption_of_a_small_sphere_in_water_um2_per_um3": {"400 to 700 nm": 8.8, "700 to 1350 nm": 2.7}, "mean_interband_ε2_from_800_to_2500_nm": 59}, "ground_state": {"method": "r²SCAN", "program": "dft", "energy_above_hull_meV_per_atom": 37, "magnetic_order": "none"}, "notes_on_the_results": {"notes": ["The free electrons' plasma energy is 5.87 eV (5.8 across c and 6.0 along c). With the transitions between bands, the lowest plasmon lies at 10.93 eV, where the mean ε₁ rises through zero and ε₂, with the free electrons' part, is 0.15.", "The mean ε₂ of the transitions between bands is already over 1 at 0.3 eV, the lowest energy that is looked at, so no onset is given. A clear window, in which it stays under 1 just above the plasmon, is looked for only where the plasmon lies under 5 eV.", "The absorption of a small sphere of it in water has no strong, clear peak between 0.5 and 5 eV, but rises to 154 μm² per μm³ by 5 eV. The sphere's plasmon needs ε₁ near −3.5 and a small ε₂."]}, "run_times": {"this_property": ["r²SCAN single point with independent-particle optics (13 atoms, 180 k-points, 90-point k-mesh for the optics, 177 bands, k·p interpolation between the k-points): 1.9 min on 4 vCPUs (AMD EPYC)."]}}